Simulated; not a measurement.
{"formula": "BaIn2F8", "space_group": "C2/m", "property": "Bader charges", "method": {"name": "r²SCAN, with Bader's analysis of the density", "program": "our DFT code", "known_error": "In our tests on over 100 crystals, our DFT code's and VASP's mean charges of an element differed by 0.01 e in the median, and by about 0.3 e at most, in perchlorates, where our DFT code's match a calculation with all the electrons."}, "notes": ["A Bader charge is not an oxidation state: in a salt it's usually smaller, and in an alloy it also counts how the atoms share the space.", "Our own script averages the atoms' charges, and gives any maximum of the density on a bond between two like atoms of a non-metal or metalloid to those atoms.", "The remaining notes are on the crystal's structure and ground state.", "The gap of a halide in r²SCAN is typically 25 to 35% too narrow, by our tests."], "values": {"mean_charges_e": {"Ba": 1.75, "In": 2.23, "F": -0.78}, "mean_basin_volumes_Å3": {"Ba": 21.9, "In": 10.6, "F": 12.4}}, "structure": {"cell": {"a": 6.734, "b": 10.263, "c": 4.159, "beta": 98.75}, "sites": [["Ba", "2a", 0, 0, 0], ["In", "4h", 0, 0.3256, 0.5], ["F", "4g", 0, 0.2648, 0], ["F", "4i", 0.3978, 0, 0.2272], ["F", "8j", 0.1882, 0.1415, 0.5608]], "relaxed_in": "r²SCAN", "starting_structure": "a calculated one, made by putting other elements into a structure from the Materials Project or the Crystallography Open Database and relaxing it with the learned potential PET-OMat"}, "ground_state": {"method": "r²SCAN", "program": "our DFT code", "energy_above_hull_meV_per_atom": 0, "magnetic_order": "none"}, "run_times": {"this_property": ["Our DFT code, r²SCAN single point with Bader charges (11 atoms, 288 k-points): 19 s on 4 vCPUs (AMD EPYC)."]}}